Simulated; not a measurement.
{"formula": "ThRh2Si2", "space_group": "I4/mmm", "property": "optical response and colour of a metal", "method": {"name": "r²SCAN", "program": "dft", "known_error": "In our tests on 21 metals, its reflectance near 633 nm missed the measured one by 4 percentage points in the median, but by 19 to 28 in copper, TiN and AuAl₂, and in an earlier test by 38 in VN."}, "notes": ["The spectrum is that of independent particles, without local fields or spin–orbit coupling. The free electrons' damping isn't calculated, but taken as 0.1 eV. The transitions between bands are smeared by 0.1 eV, and their lifetimes, which would smooth peaks and dips, are left out.", "A reflectance is a flat surface's at normal incidence, and the colour is that of its mirror reflection in daylight. They and ε are means over polarisations. The film is free-standing and has that mean ε, and the sunlight is AM1.5G. The sphere is far smaller than the wavelength, and a value for a range is a mean over photon energy. The dip is the lowest clear local minimum from 390 to 750 nm, and its place is only rough.", "The lowest plasmon is taken as the first energy at which ε₁ rises through zero with an ε₂ under 2, or under 5 if that zero is sharp. The strongest peak of energy loss can lie far higher. Over 8 eV ε₁ often grazes zero, so the plasmon can be many eV wide, and another zero could have counted. Its energy hasn't been tested against measurement."], "structure": {"cell": {"a": 4.107, "c": 10.109}, "sites": [["Th", "2a", 0, 0, 0], ["Rh", "4d", 0, 0.5, 0.25], ["Si", "4e", 0, 0, 0.3779]], "relaxed_in": "r²SCAN", "starting_structure": "a calculated one from the Materials Project"}, "values": {"unscreened_plasma_energy_of_free_electrons_eV": 4.12, "least_unscreened_plasma_energy_over_polarisations_eV": 3.53, "polarisation_of_plasmon_and_onset": "along c", "lowest_plasmon_eV": 16.58, "interband_onset_eV": null, "reflectance_percent": {"450 nm": 45, "550 nm": 48, "633 nm": 49, "650 nm": 49}, "permittivity_at_633_nm": {"ε1": 1.1, "ε2": 16}, "dip_in_reflectance": {"wavelength_nm": 480, "reflectance_percent": 42}, "interband_ε2": {"0.5 eV": 39, "0.75 eV": 43, "1 eV": 30, "1.25 eV": 21, "1.5 eV": 22, "2 eV": 16, "3 eV": 12, "5 eV": 9.1}, "colour_CIELAB": {"L*": 74, "a*": 1, "b*": 3, "C*": 3}, "sunlight_absorbed_by_an_opaque_piece_percent": 46, "daylight_through_a_10_nm_film_percent": 30, "width_of_hyperbolic_range_eV": 0.0, "absorption_of_a_small_sphere_in_water_um2_per_um3": {"400 to 700 nm": 17, "700 to 1350 nm": 6.1}, "mean_interband_ε2_from_800_to_2500_nm": 31}, "ground_state": {"method": "r²SCAN", "program": "dft", "energy_above_hull_meV_per_atom": 0, "magnetic_order": "none"}, "notes_on_the_results": {"notes": ["The free electrons' plasma energy is 4.12 eV (3.5 across c and 5.1 along c). The plasmon is given for light polarised along c, where the crystal conducts best. That polarisation's ε₁ first rises through zero at 1.84 eV, but with an ε₂ of 11 that is too damped to count as a plasmon. The lowest zero that is sharp, or has little loss, is the plasmon at 16.58 eV.", "Up to 8 eV, the mean ε₂ of the transitions between bands has local peaks of 44 at 0.7 eV and 11 at 4.5 eV. For light polarised along c, the ε₂ of the transitions between bands is already over 1 at 0.3 eV, the lowest energy that is looked at, so no onset is given. A clear window, in which it stays under 1 just above the plasmon, is looked for only where the plasmon lies under 5 eV.", "At 633 nm, by axis, ε is 0.52 + 19i across c and 2.2 + 11i along c. Depending on the polarisation, it reflects 52% across c and 41% along c, a contrast of 11 points.", "The absorption of a small sphere of it in water has no strong, clear peak between 0.5 and 5 eV, but rises to 43 μm² per μm³ by 5 eV. The sphere's plasmon needs ε₁ near −3.5 and a small ε₂.", "From 0.53 eV to 1.83 eV, ε₁ is negative for one polarisation and positive for another, and that is the widest of several such stretches. But to count as hyperbolic it has to be larger in size than ε₂ in both, and no such range is 0.05 eV wide. Within that stretch it comes nearest at 1.28 eV, where ε is 9.0 + 26i across c and −16 + 15i along c."]}, "run_times": {"this_property": ["r²SCAN single point with independent-particle optics (5 atoms, 864 k-points, 48 empty bands): 1.9 min on 4 vCPUs (AMD EPYC)."]}}